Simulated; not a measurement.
{"formula": "CdBiSb", "space_group": "P-1", "property": "Mössbauer parameters", "of": {"nucleus": "121Sb"}, "method": {"name": "r²SCAN+rVV10", "program": "dft", "known_error": "In our tests its isomer shifts missed 16 measured ones by 0.5 mm/s on average, and its quadrupole couplings missed 83 measured ones of various elements, three of them Sb's, by 10% in the median."}, "notes": ["The parameters are for atoms at rest. Velocities are for the γ ray of 37.13 keV. The coupling is eQVzz, for the ground level's tabulated quadrupole moment Q of −543 mb (Stone, IAEA, INDC(NDS)-0833, 2021).", "The isomer shift is against InSb, from the density at the nucleus by a straight line that is fitted to the measured shifts of 16 sites. In our tests that line put InSb itself at +0.47 mm/s, and not at zero. How well it ranks similar crystals hasn't been tested.", "Spin–orbit coupling is left out, which can move the gradients at and beside Bi and Sb. In our tests it moved some heavy elements' by next to nothing, and Bi's in Bi₂Se₃ by over half."], "values": {"sites": {"Sb": {"isomer_shift_mm_per_s": -1.97, "quadrupole_coupling_mm_per_s": 5.75, "Vzz_1e21_V_per_m2": -13.1, "asymmetry": 0.32, "Vzz_axis": "at 28° to its shortest bond (to Cd)"}}}, "structure": {"cell": {"a": 4.649, "b": 6.075, "c": 6.693, "alpha": 84.67, "beta": 71.41, "gamma": 83.23}, "sites": [["Cd", "2i", 0.0987, 0.2524, 0.4218], ["Bi", "2i", 0.4938, 0.7162, 0.243], ["Sb", "2i", 0.2974, 0.7923, 0.8542]], "relaxed_in": "r²SCAN+rVV10", "starting_structure": "a calculated one from the Alexandria database"}, "ground_state": {"method": "r²SCAN+rVV10", "program": "dft", "energy_above_hull_meV_per_atom": 118, "magnetic_order": "none"}, "notes_on_the_results": {"notes": ["By Löwdin's projections, Sb's valence shell holds 1.84 s and 3.61 p electrons, of which the p orbital along the axis of Vzz holds 1.37 electrons, and the two across it 1.12 each on average. These counts move charge from anions to cations, so they compare only between sites with like neighbours, and to about 0.03 electron. In our tests such counts followed large changes of a gradient, but not always those of about 10%. In a few test crystals an s electron was worth about −19 mm/s of shift, and a p electron +1."]}, "run_times": {"this_property": ["r²SCAN+rVV10 single point with electric field gradients, 2 runs (6 atoms): 17 s (1,152 k-points) and 39 s (2,376 k-points) on 16 vCPUs.", "r²SCAN+rVV10 single point (6 atoms, 540 k-points): 17 s on 16 vCPUs (Intel Xeon).", "Together these used 19 vCPU-minutes."]}}